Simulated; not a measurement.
{"formula": "PbTe", "space_group": "Cm", "property": "Bader charges", "method": {"name": "r²SCAN+rVV10, with Bader's analysis of the density", "program": "our DFT code", "known_error": "In our tests on over 100 crystals, our DFT code's and VASP's mean charges of an element differed by 0.01 e in the median, and by about 0.3 e at most, in perchlorates, where our DFT code's match a calculation with all the electrons."}, "notes": ["A Bader charge is not an oxidation state: in a salt it's usually smaller, and in an alloy it also counts how the atoms share the space.", "Our own script averages the atoms' charges, and gives any maximum of the density on a bond between two like atoms of a non-metal or metalloid to those atoms.", "The values leave out spin–orbit coupling.", "The remaining notes are on the crystal's structure and ground state.", "The ground state's two gaps alone don't show whether spin–orbit coupling has inverted the bands.", "Without spin–orbit coupling, the gap in r²SCAN+rVV10 of a compound of Pb, Bi or Po can be far wider than the real one, as it is in PbTe and Bi₂Te₃.", "With spin–orbit coupling a gap in r²SCAN+rVV10 is usually too narrow, unless the bands are inverted, so it needn't be nearer the real one than the gap without."], "structure": {"cell": {"a": 12.404, "b": 4.483, "c": 8.484, "beta": 116.44}, "sites": [["Pb", "2a", 0, 0, 0], ["Pb", "2a", 0.147, 0, 0.6506], ["Pb", "2a", 0.329, 0, 0.2891], ["Te", "2a", 0.4088, 0, 0.7229], ["Te", "2a", 0.5953, 0, 0.3709], ["Te", "2a", 0.7612, 0, 0.0103]], "relaxed_in": "r²SCAN+rVV10", "starting_structure": "a calculated one from the Alexandria database"}, "values": {"mean_charges_e": {"Pb": 0.69, "Te": -0.69}, "mean_basin_volumes_Å3": {"Pb": 29.6, "Te": 40.8}}, "ground_state": {"method": "r²SCAN+rVV10", "program": "our DFT code", "energy_above_hull_meV_per_atom": 85, "magnetic_order": "none"}, "notes_on_the_results": {"notes": ["The remaining notes are on the crystal's structure and ground state.", "The crystal lies 85 meV per atom above another structure of this formula, a measured one (COD 9011358) in space group Fm-3m."]}, "run_times": {"this_property": ["Our DFT code, r²SCAN+rVV10 single point with Bader charges (6 atoms, 200 k-points): 24 s on 4 vCPUs (AMD EPYC)."]}}